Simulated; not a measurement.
{"formula": "K3Sr2Cl7", "space_group": "I4/mmm", "property": "band gap", "method": {"name": "HSE06, without phonons or spin–orbit coupling, but for the values that name the coupling", "program": "dft"}, "notes": ["Coordinates of k are in the reciprocal axes of the conventional cell."], "values": {"band_gap_eV": 5.69, "gap_type": "indirect", "valence_top_at": "zone-boundary point k = (0.5, 0.5, 0)", "conduction_bottom_at": "Γ", "least_direct_gap_eV": 5.78, "least_direct_gap_at": "Γ", "band_gap_with_spin_orbit_eV": 5.68}, "structure": {"cell": {"a": 5.578, "c": 26.781}, "sites": [["K", "2a", 0, 0, 0], ["K", "4e", 0, 0, 0.18], ["Sr", "4e", 0, 0, 0.3944], ["Cl", "2b", 0, 0, 0.5], ["Cl", "4e", 0, 0, 0.2909], ["Cl", "8g", 0, 0.5, 0.0999]], "relaxed_in": "r²SCAN+rVV10", "starting_structure": "a guess, made by putting other elements into a structure that a learned potential had relaxed, and scaling its cell"}, "ground_state": {"method": "r²SCAN+rVV10", "program": "dft", "energy_above_hull_meV_per_atom": 136, "band_gap_eV": 5.0, "magnetic_order": "none"}, "notes_on_the_results": {"notes": ["The gap with spin–orbit coupling is HSE06's, less the 0.01 eV that the coupling takes from the gap in r²SCAN on this structure."], "on_the_method": {"known_error": "In our tests on ten ionic halides to which it gave 4 to 6 eV, HSE06 was 1.1 to 2.6 eV narrower than the measured band gap."}}, "run_times": {"this_property": ["HSE06 single point with band energies (12 atoms, 25 k-points, bands at 4 k-points): 24 s on 16 vCPUs (Intel Xeon).", "r²SCAN single point, 2 runs (12 atoms): 6 s (25 k-points) and 12 s (100 k-points) on 4 vCPUs (Intel Xeon).", "r²SCAN single point with band energies, 2 runs (12 atoms, 25 k-points): 15 s (bands at 7 k-points) and 26 s (bands at 30 k-points) on 4 vCPUs (Intel Xeon).", "r²SCAN+SOC single point with band energies (12 atoms, 25 k-points, with a search for the band edges over many further k-points): 12 s on 16 vCPUs (Intel Xeon).", "Together these used 14 vCPU-minutes.", "Of these, the runs added for a study of the band edges with spin–orbit coupling (methods run: r²SCAN, r²SCAN+SOC) used 7.1 vCPU-minutes.", "A calculation may also rest on runs that weren't added for it."]}}